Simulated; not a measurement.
{"formula": "Y2Zr2N3", "space_group": "C2/m", "property": "barrier to an atom's migration", "of": {"atom": "N", "mechanism": "interstitial", "path": "the easiest"}, "method": {"name": "r²SCAN in a supercell, on paths from nudged elastic bands in the learned potential PET-MAD", "program": "The DFT code, with UPET 0.3.1 and ASE 3.30 for the paths"}, "notes": ["The barrier is the least energy, above the lowest form of one isolated interstitial, at which the hops that were found join into an endless path. The energy to make the interstitial, its binding to other defects, and zero-point motion are left out.", "The supercell has 56 atoms and repeats every 8.9 Å, with the crystal's lattice held. The interstitial is neutral, since the crystal is a metal.", "The potential's own values and the hops' lengths come from structures that the learned potential PET-MAD relaxed and DFT didn't. The potential was trained on r²SCAN.", "Fixed settings of the search for hops, unless a run says otherwise: BFGS relaxes the defect's forms to 0.015 eV/Å or for 150 steps, whichever comes first. A band starts with 5 to 9 images between its ends, and has springs of 1 eV/Å² and the improved tangent. FIRE moves it to 0.3 eV/Å or for 25 steps, and then, with its top image climbing and looser limits for the others, to 0.04 eV/Å or for 80 steps. A band that passes a resting place is split there. A top image that hasn't settled is then moved on its own, by BFGS. A hop is given up if its ends relax to other places, if over 0.12 eV/Å is left on its top image, or if an atom jumps over 2.2 Å between images. In a larger cell BFGS relaxes each form and saddle to 0.01 eV/Å or for 110 steps, with a saddle kept from moving along its band. Any band still running 120 minutes into the search is stopped, and so is any relaxation at 180 minutes.", "Fixed settings of DFT's correction of a hop: it takes up to 10 quasi-Newton steps, which start from the potential's force constants and move no atom over 0.2 Å. They end once the next is predicted to change the energy by under 0.02 eV, or 0.06 after the last that is allowed, and that change is added. A saddle whose first forces reach 0.15 eV/Å (rms) is also tested by a step off it."], "caution": "Some of these results are doubtful; see the notes after them.", "structure": {"cell": {"a": 11.471, "b": 3.399, "c": 5.756, "beta": 105.05}, "sites": [["Y", "4i", 0.3799, 0, 0.1436], ["Zr", "4i", 0.1407, 0, 0.3518], ["N", "2a", 0, 0, 0], ["N", "4i", 0.2511, 0, 0.7419]], "relaxed_in": "r²SCAN", "starting_structure": "a calculated one from the Alexandria database"}, "values": {"barrier_eV": 1.19, "path_crosses_the_crystal": "along b", "hops_calculated_in_DFT": [{"between": "form A and form B", "length_Å": 1.68, "direction": "along b", "saddle_above_the_lowest_form_eV": 1.19}], "energy_above_the_lowest_form_eV": {"form A": 0.0, "form B": 1.18}, "neighbours_of_the_moving_atom": {"at_the_limiting_saddle": "2 Zr at 2.08 Å and 4 Y at 2.48 to 2.85 Å", "nearest_other_atom_there": "N at 2.96 Å", "nearest_Zr_there_had_they_not_moved": "2.04 Å"}, "by_the_learned_potential_alone": {"barrier_without_size_correction_eV": 0.74, "energies_along_the_limiting_hop_without_size_correction_eV": [0.0, 0.17, 0.46, 0.66, 0.74, 0.73, 0.67], "limiting_hop_bows_by_Å": 0.0}}, "ground_state": {"method": "r²SCAN", "program": "dft", "energy_above_hull_meV_per_atom": 43, "magnetic_order": "none"}, "notes_on_the_results": {"notes": ["As the potential relaxes it in this supercell, without DFT, the interstitial can rest in several forms. Form A is at (0.50, 0.00, 0.50), with 2 Y at 2.27 Å and 4 Zr at 2.42 Å. Form B, which is 0.67 eV higher, is at (0.00, 0.00, 0.50), with 2 Zr at 2.07 Å and 4 Y at 2.60 to 2.63 Å.", "The barrier isn't corrected for the strain between the defect and its periodic copies, which is often worth 0.1 eV. The potential's correction, from a cell of 280 atoms (15.7 Å), wasn't applied, since the potential is too far from r²SCAN here.", "On the potential's interstitial and saddle, r²SCAN found forces of 0.18 eV/Å (rms). Relaxing them in r²SCAN moved atoms by up to 0.27 Å. That took 1 step for the interstitial and 2 steps for the saddle.", "No barrier is given for all three directions, since one candidate hop was only screened, and not followed to its saddle, and the learned potential errs too much for this defect to be sure that this hop isn't the lowest.", "To the potential this lattice is squeezed, with a mean pressure of 2.9 GPa, which can shift its own values.", "In the supercell the potential has 0.74 eV for the saddle that limits its own easiest path, and on the same structures, with no atom moved, a second potential, PET-OMat, has 0.81 eV.", "The search follows a limited number of forms and hops, and can miss a lower path. Of 33 candidate hops, 17 were followed to a saddle, and 6 of those proved to be several hops in a row."]}, "run_times": {"this_property": ["The learned potential PET-MAD, relaxations and nudged elastic bands for an interstitial's hops (57 atoms, at least 17 paths, minima and saddles relaxed again with 281 atoms): 44 min on 16 vCPUs (AMD EPYC).", "The learned potential PET-MAD, finite-difference Hessian to precondition DFT's steps, 3 runs (57 atoms): 35 to 68 s each on 4 vCPUs, summing to 2.4 min.", "r²SCAN single point, 8 runs (57 atoms, 63 k-points): 45 s to 2.5 min each on 16 vCPUs, summing to 11 min.", "Together these used 15 vCPU-hours."]}}